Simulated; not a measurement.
{"material": "amorphous Sn₇₉W₁₃Ga₈ oxide", "family": "amorphous oxide semiconductors", "design": {"base": "Sn", "second": "W", "second_percent": 13, "third": "Ga", "third_percent": 8, "fourth": null, "fourth_percent": 0}, "nominal_atomic_percent": {"Ga": 2.59, "O": 67.64, "Sn": 25.57, "W": 4.21}, "method": "One cell of this glass, which learned potentials quenched from the melt and DFT then relaxed. One cell's values scatter about the glass's. Springs kept the hot anions from pairing. So fast a quench leaves more disorder than a real glass has, and the composition may really crystallise or unmix. VASP then calculated the cells in r²SCAN+rVV10 at one k-point, without spin. A cell counts as relaxed if no force is over 0.15 eV/Å. A learned potential proposes how the ions follow a strain or a field, and directions in which it slides are pinned. That can leave one cell's modulus a fifth too high. The moduli are Voigt's averages, an upper bound. Neighbours are counted within 1.32 times the cation's usual distance to its three nearest anions, and their means are over the cations. The mean bond length averages each kind of bond's median. The formation energy is from the elements' crystals and molecules, whose runs had their own cutoff and k-meshes, with no correction. The electrons' responses are plain r²SCAN's. ε∞ is from our DFT code, by perturbation theory on a 3×3×3 mesh, with the cells as VASP had relaxed them. The ions' part of κ is VASP's, with Born charges from a finite field at one k-point. The spectrum is VASP's, of independent electrons on a 3×3×3 mesh, with the empty bands raised by HSE06's shift. Tauc's line is fitted where α is 30,000 to 200,000 per cm, and no gap is given where it ends well below the cells' lowest transitions. The index is at 633 nm, from our DFT code's ε∞, with that spectrum's dispersion.", "check_against_measurements": {"summary": "Against measurements on dense films and bulk glasses of oxides and oxynitrides, this method's mean error, and its root-mean-square error in a change, were: density 1% low and 5% (45 cases); Young's modulus 18% low and 21% (29 cases); index 1% high and 3% (34 cases); dielectric constant κ 3% low and 37% (76 cases); Tauc gap 13% low and 23% (31 cases, and 1 with no value). Over amorphous materials of all sorts, they were 1% high and 2% for 50 bond lengths, and 1% high and 13% for 53 coordination numbers. No formation energy or thermal conductivity was compared. Those cases had ε∞ from VASP's finite field at one k-point, so the index and κ with our DFT code's ε∞ haven't been compared with measurements.", "properties": {"density": {"bar": "met", "least_change_taken_as_resolved": "12%"}, "Young's modulus": {"bar": "missed, with an error in a change of 21% (23% among films), against a bar of 11% and 64% for predicting no change", "least_change_taken_as_resolved": "26%"}, "refractive index": {"bar": "missed, with an error in a change of 4.1% among films, against a bar of 3.5% and 19% for predicting no change", "least_change_taken_as_resolved": "7%"}, "dielectric constant κ": {"bar": "missed, with an error in a change of 37% (45% among films), against a bar of 15% and 90% for predicting no change", "least_change_taken_as_resolved": "57%"}, "mean bond length": {"bar": "missed, with an error in a change of 2.7% among films, against a bar of 2% and 22% for predicting no change", "least_change_taken_as_resolved": "4%"}, "mean coordination number": {"bar": "missed, with an error in a change of 13% (15% among films), against a bar of 10% and 69% for predicting no change", "least_change_taken_as_resolved": "17%"}}}, "atoms_in_the_cell": {"Ga": 2, "O": 67, "Sn": 26, "W": 4}, "density_g_per_cm3": 6.371, "youngs_modulus_gpa": 96.791, "mean_coordination": 5.656, "mean_bond_length_angstrom": 2.038, "formation_energy_ev_per_atom": -1.795, "static_dielectric_constant": 14.712, "refractive_index": 2.077, "bulk_modulus_gpa": 87.649, "shear_modulus_gpa": 36.776, "electronic_dielectric_constant": 4.118, "hse06_gap_between_levels_at_gamma_ev": 2.897, "failures": [], "structure_from_the_learned_potential": {"cubic_cell_side_angstrom": 10.984, "positions_angstrom": {"Ga": [[5.612, 4.387, 4.444], [1.65, 9.109, 4.512]], "O": [[10.621, 3.998, 6.987], [3.395, 8.508, 4.361], [9.961, 3.102, 4.202], [5.639, 8.848, 6.734], [7.521, 7.811, 5.349], [9.923, 6.261, 9.438], [0.621, 1.337, 7.974], [3.782, 3.436, 1.485], [6.465, 0.305, 6.942], [10.647, 0.602, 5.332], [7.737, 10.067, 1.323], [4.516, 0.386, 1.494], [3.214, 9.331, 0.776], [1.02, 3.051, 10.2], [4.506, 5.933, 0.001], [1.399, 5.049, 8.851], [2.934, 6.712, 6.944], [0.172, 5.308, 0.678], [1.739, 7.425, 9.932], [8.827, 3.586, 1.34], [3.938, 1.528, 7.681], [9.232, 0.051, 7.907], [0.468, 6.999, 7.385], [7.996, 5.573, 7.273], [9.699, 8.941, 6.25], [9.601, 3.698, 9.588], [5.854, 9.897, 3.408], [1.925, 10.499, 3.352], [9.633, 6.02, 3.159], [7.856, 2.049, 8.915], [4.12, 1.658, 3.526], [8.479, 2.602, 6.52], [6.135, 3.97, 2.622], [7.032, 1.318, 2.858], [9.916, 6.192, 5.728], [0.398, 10.308, 0.274], [8.874, 8.68, 10.29], [8.061, 10.664, 4.831], [10.73, 7.795, 1.331], [1.58, 9.45, 6.33], [1.673, 5.788, 4.807], [9.863, 1.243, 10.39], [5.443, 10.758, 9.31], [3.761, 3.839, 9.656], [7.571, 4.81, 4.438], [3.924, 0.122, 5.541], [5.67, 2.79, 5.631], [8.736, 8.889, 3.111], [5.269, 5.817, 5.717], [7.536, 6.658, 1.458], [2.573, 1.058, 10.279], [0.218, 9.404, 8.647], [6.278, 1.981, 0.161], [0.34, 7.968, 3.956], [2.227, 7.136, 1.853], [9.717, 0.668, 2.829], [7.835, 8.176, 7.961], [3.702, 3.927, 4.532], [6.785, 4.627, 10.479], [2.477, 3.511, 6.97], [0.953, 1.979, 2.143], [1.825, 4.736, 2.414], [3.19, 9.628, 8.599], [1.647, 2.162, 4.583], [5.378, 6.426, 8.558], [5.831, 3.82, 8.185], [4.552, 6.035, 3.274]], "Sn": [[1.951, 8.158, 8.102], [1.337, 5.23, 6.737], [6.625, 2.248, 7.308], [2.482, 2.542, 8.783], [9.801, 10.285, 9.83], [3.559, 6.599, 4.945], [2.573, 3.011, 3.034], [5.419, 2.198, 1.889], [9.478, 7.071, 7.638], [7.917, 2.933, 10.707], [7.95, 4.98, 2.415], [3.568, 5.573, 1.639], [4.611, 10.47, 7.446], [4.055, 10.658, 10.63], [6.443, 6.913, 6.91], [1.458, 8.525, 0.52], [0.568, 6.313, 2.679], [9.776, 2.222, 8.113], [0.014, 10.485, 6.962], [3.924, 10.55, 3.451], [7.631, 9.646, 6.498], [0.765, 1.329, 0.257], [3.66, 2.209, 5.712], [9.387, 7.706, 4.539], [9.0, 4.406, 5.773], [8.718, 8.201, 1.202]], "W": [[5.248, 4.92, 9.555], [0.007, 4.911, 9.978], [7.485, 10.592, 3.08], [10.82, 1.591, 3.846]]}}, "structure_relaxed_by_dft": {"cubic_cell_side_angstrom": 10.947, "positions_angstrom": {"Ga": [[5.583, 4.372, 4.42], [1.636, 9.074, 4.475]], "O": [[10.575, 3.963, 6.903], [3.401, 8.492, 4.33], [9.933, 3.14, 4.168], [5.585, 8.805, 6.702], [7.485, 7.794, 5.326], [9.904, 6.248, 9.39], [0.573, 1.293, 8.027], [3.742, 3.396, 1.458], [6.426, 0.296, 6.916], [10.596, 0.681, 5.385], [7.688, 10.093, 1.333], [4.526, 0.344, 1.502], [3.187, 9.277, 0.778], [1.057, 3.047, 10.21], [4.593, 5.916, 0.062], [1.411, 4.989, 8.798], [2.957, 6.685, 6.936], [0.157, 5.279, 0.678], [1.743, 7.356, 9.89], [8.822, 3.542, 1.362], [4.002, 1.552, 7.692], [9.174, 0.038, 7.866], [0.481, 6.959, 7.327], [7.989, 5.571, 7.235], [9.685, 8.901, 6.208], [9.613, 3.648, 9.522], [5.88, 9.928, 3.479], [1.92, 10.481, 3.33], [9.571, 5.989, 3.121], [7.852, 2.028, 8.837], [4.098, 1.648, 3.515], [8.385, 2.617, 6.43], [6.069, 3.98, 2.563], [7.001, 1.387, 2.893], [9.894, 6.169, 5.678], [0.399, 10.281, 0.219], [8.772, 8.687, 10.241], [8.091, 10.658, 4.856], [10.657, 7.781, 1.292], [1.575, 9.41, 6.304], [1.674, 5.774, 4.789], [9.719, 1.23, 10.538], [5.443, 10.653, 9.285], [3.833, 3.833, 9.685], [7.512, 4.82, 4.381], [3.862, 0.127, 5.548], [5.632, 2.774, 5.596], [8.69, 8.876, 3.096], [5.253, 5.788, 5.715], [7.484, 6.647, 1.408], [2.596, 1.056, 10.276], [0.153, 9.308, 8.619], [6.295, 1.925, 0.148], [0.331, 7.934, 3.907], [2.208, 7.098, 1.827], [9.627, 0.643, 2.886], [7.812, 8.172, 7.937], [3.665, 3.924, 4.517], [6.872, 4.541, 10.444], [2.464, 3.459, 6.968], [0.924, 1.945, 2.151], [1.797, 4.705, 2.414], [3.131, 9.623, 8.574], [1.623, 2.151, 4.584], [5.443, 6.451, 8.599], [5.838, 3.873, 8.115], [4.538, 6.032, 3.262]], "Sn": [[1.947, 8.111, 8.069], [1.345, 5.192, 6.7], [6.554, 2.239, 7.292], [2.554, 2.575, 8.82], [9.725, 10.28, 9.79], [3.557, 6.582, 4.937], [2.553, 2.987, 3.024], [5.397, 2.181, 1.856], [9.462, 7.077, 7.598], [7.999, 2.785, 10.687], [7.888, 4.962, 2.349], [3.557, 5.54, 1.635], [4.581, 10.425, 7.426], [4.058, 10.59, 10.606], [6.419, 6.897, 6.894], [1.432, 8.481, 0.495], [0.539, 6.282, 2.632], [9.736, 2.259, 7.95], [0.009, 10.433, 6.952], [3.928, 10.503, 3.453], [7.601, 9.625, 6.483], [0.752, 1.325, 0.254], [3.636, 2.202, 5.694], [9.343, 7.678, 4.502], [8.936, 4.421, 5.71], [8.644, 8.211, 1.186]], "W": [[5.334, 4.919, 9.564], [0.01, 4.886, 9.933], [7.512, 10.63, 3.097], [10.765, 1.606, 3.849]]}}, "run_times": ["r²SCAN response to a field in our DFT code, 4 runs (99 to 101 atoms): 32 to 42 s each on one H100."]}